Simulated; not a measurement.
{"formula": "Ba4Zr3S10", "space_group": "I4/mmm", "property": "Bader charges", "method": {"name": "r²SCAN+rVV10, with Bader's analysis of the density", "program": "our DFT code", "known_error": "In our tests on over 100 crystals, our DFT code's and VASP's mean charges of an element differed by 0.01 e in the median, and by about 0.3 e at most, in perchlorates, where our DFT code's match a calculation with all the electrons."}, "notes": ["Sites are numbered by element in the order of the structure's list, and are given only where an element's atoms differ by 0.05 e or more.", "A Bader charge is not an oxidation state: in a salt it's usually smaller, and in an alloy it also counts how the atoms share the space.", "Our own script averages the atoms' charges, and gives any maximum of the density on a bond between two like atoms of a non-metal or metalloid to those atoms."], "caution": "The crystal's structure or ground state is in some doubt; see the notes after the results.", "values": {"mean_charges_e": {"Ba": 1.55, "Zr": 2.2, "S": -1.28}, "charges_of_unlike_sites_e": {"S1": -1.27, "S2": -1.27, "S3": -1.32, "S4": -1.27}, "mean_basin_volumes_Å3": {"Ba": 27.7, "Zr": 11.9, "S": 29.9}}, "structure": {"cell": {"a": 5.001, "c": 35.61}, "sites": [["Ba", "4e", 0, 0, 0.3001], ["Ba", "4e", 0, 0, 0.4322], ["Zr", "2a", 0, 0, 0], ["Zr", "4e", 0, 0, 0.143], ["S", "4c", 0, 0.5, 0], ["S", "4e", 0, 0, 0.0705], ["S", "4e", 0, 0, 0.2132], ["S", "8g", 0, 0.5, 0.1392]], "relaxed_in": "r²SCAN+rVV10", "starting_structure": "a calculated one from the Materials Project"}, "ground_state": {"method": "r²SCAN+rVV10", "program": "our DFT code", "energy_above_hull_meV_per_atom": 13, "magnetic_order": "none"}, "notes_on_the_results": {"notes": ["The remaining notes are on the crystal's structure and ground state.", "At its size, the gap in r²SCAN+rVV10 is typically 20 to 40% too narrow, by our tests, and can be under half the real one."]}, "run_times": {"this_property": ["Our DFT code, r²SCAN+rVV10 single point with Bader charges (17 atoms, 128 k-points): 14 s on 16 vCPUs (AMD EPYC)."]}}